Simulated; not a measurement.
{"formula": "AmPt", "space_group": "Cmcm", "property": "magnetic ground state among collinear orders", "method": {"name": "r²SCAN", "program": "dft", "known_error": "On compounds of Ce, Yb and the actinides in our tests, it told rightly whether a magnet has a net moment or is an antiferromagnet in 29 of 41, and gave moments to 30 of 43 that have no magnetic order."}, "notes": ["The moments are spins alone, and a site's is that within a sphere whose radius is about 0.4 of its atom's shortest bond.", "The values with spin–orbit coupling rest on a further run, with no atom moved and the spins started along c. All the others leave it out.", "The polarisation is averaged over about 0.1 eV.", "Nearly all the compounds of Am from which the hull is built are copies of like elements' compounds, so a missing competing phase is likelier than usual.", "A partly filled 5f shell has several states in r²SCAN, and a calculation can end in one that is up to 0.1 eV per atom above the lowest, with another gap and another ranking of the magnetic orders. In our tests, r²SCAN's volumes for metals with moments on americium ran from 4 to 15% too large. In our tests against measurement, r²SCAN bound trivalent americium too weakly, by about 0.8 eV for each Am atom, and tetravalent by 0.4. So it can make americium divalent where it really isn't.", "The moments on americium are the spins alone, without the orbital moment. In trivalent americium, the usual kind, the orbital moment cancels the spin, so americium may really have no moment.", "DFT can miss strong correlation in the 5f bands of americium, so the real states at the Fermi level may be quite different.", "r²SCAN can give a metal moments that are too large, or that the real one lacks, and can choose the wrong order."], "caution": "Some of these results are doubtful; see the notes after them.", "values": {"magnetic_order": "ferromagnetic", "kind_of_order_is_decided_in_this_method": true, "net_moment_μB_per_formula_unit": 6.77, "magnetisation_T": 1.67, "site_moments_μB": {"Am": 6.31, "Pt": -0.1}, "spin_polarisation_at_fermi_level_percent": 81, "with_spin_orbit": {"sizes_of_spin_moments_μB": {"Am": 6.04}, "net_spin_moment_μB_per_formula_unit": 6.51}, "without_it_on_the_same_k_points": {"sizes_of_spin_moments_μB": {"Am": 6.31}, "net_spin_moment_μB_per_formula_unit": 6.77}, "list_of_orders": [{"order": "parallel spins", "energy_meV_per_magnetic_atom": 0}, {"order": "spins opposed in half of the Am–Am pairs at 3.76 Å, half at 3.80 Å and all at 3.99 Å", "energy_meV_per_magnetic_atom": 7.2}, {"order": "spins opposed in none of the Am–Am pairs at 3.76 Å, all at 3.80 Å and none at 3.99 Å", "energy_meV_per_magnetic_atom": 8.1}, {"order": "spins opposed in all of the Am–Am pairs at 3.76 Å, half at 3.80 Å and all at 3.99 Å", "energy_meV_per_magnetic_atom": 14.7}]}, "structure": {"cell": {"a": 3.989, "b": 10.956, "c": 4.317}, "sites": [["Am", "4c", 0, 0.1404, 0.25], ["Pt", "4c", 0, 0.415, 0.25]], "relaxed_in": "r²SCAN", "starting_structure": "a guess, made by putting other elements into another crystal's structure, with its cell estimated from like compounds, by learned potentials and a fit to DFT's volumes"}, "ground_state": {"method": "r²SCAN", "program": "dft", "energy_above_hull_meV_per_atom": 0}, "notes_on_the_results": {"notes": ["By their coarse meshes of k-points, the list's energies can be several meV off.", "This is the lowest state found from ten collinear starts. The list's distances and energies, per Am, are from rougher runs with fewer k-points, on the structure relaxed from parallel spins. With the two compared states relaxed and with the full k-points, the best other state lies 6.9 meV per Am higher. The list leaves out further states, from +27 up."]}}